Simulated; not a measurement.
{"formula": "Y4Co4Al", "space_group": "C2/m", "property": "relaxed structure and formation energy", "method": {"name": "r²SCAN", "program": "dft", "known_error": "On magnetic metals in our tests, it missed measured formation enthalpies by 0.08 eV per atom and volumes by 2% on average. Its competing phases and elements may have used one too. Put on one zero, their energies agreed within 0.13 meV per atom in nine of ten, but about one magnetic run in fifty ended in another state."}, "notes": ["A learned potential took the relaxation's first steps, and DFT finished it. No distortion of lower symmetry was looked for, except any that an order of spins or orbitals brings, so the crystal may be unstable against one.", "The hull is built from a list of measured and predicted phases of these elements, in the same method. Most of those were relaxed by a learned potential and then loosely by DFT, which in a few left the potential's cell as it was.", "In our tests the cohesive energies of 22 transition metals missed by 0.4 eV per atom on average, and a compound carries its elements' errors in proportion.", "The states at the Fermi level are averaged over about 0.1 eV.", "A label such as Y1 counts that element's sites, in the structure's order.", "The formation energy is relative to hcp Y (ferromagnetic in r²SCAN, unlike the real metal; the moments lower that metal by about 40 meV per Y atom), ferromagnetic fcc Co (lower in r²SCAN than its usual form) and fcc Al.", "Our list of phases has no other structure of this formula, so none was compared.", "r²SCAN puts the magnetic metals Cr, Fe and Co too low in energy beside many of their compounds, so one that has been made can seem unstable, most of all where that element is among its competing phases. In our tests, the formation energies of CoSb, Co₂P, Zr₂Co, HfCo₂, FeGe, FeSi and Cr₃Si lay about 0.1 to 0.2 eV per atom above measured ones, but those of Pt's alloys with Cr or Fe (CrPt₃, FePt, FePt₃ and Fe₃Pt) lay about as far below.", "r²SCAN can give a metal moments that are too large, or that the real one lacks, and can choose the wrong order."], "caution": "Some of these results are doubtful; see the notes after them.", "structure": {"cell": {"a": 10.289, "b": 4.172, "c": 8.784, "beta": 109.4}, "sites": [["Y", "4i", 0.1108, 0, 0.3826], ["Y", "4i", 0.2405, 0, 0.8389], ["Co", "4i", 0.4198, 0, 0.3772], ["Co", "4i", 0.4668, 0, 0.1444], ["Al", "2a", 0, 0, 0]], "relaxed_in": "r²SCAN", "before_relaxation": {"source": "a guess, made by putting other elements into another crystal's structure, and relaxing or resizing it with learned potentials", "space_group": "C2/m", "cell": {"a": 10.138, "b": 4.123, "c": 8.857, "beta": 109.89}, "sites": [["Y", "4i", 0.1103, 0, 0.3845], ["Y", "4i", 0.2445, 0, 0.8407], ["Co", "4i", 0.4165, 0, 0.3771], ["Co", "4i", 0.4642, 0, 0.1448], ["Al", "2a", 0, 0, 0]]}}, "values": {"formation_energy_eV_per_atom": -0.195, "energy_above_hull_meV_per_atom": 14, "cohesive_energy_eV_per_atom": 4.53, "band_gap_eV": 0.0, "states_at_fermi_level_per_eV_per_atom": 0.7, "unenhanced_sommerfeld_coefficient_mJ_per_K2_per_mol_of_atoms": 1.65, "density_g_per_cm3": 5.77, "volume_Å3_per_atom": 19.76, "magnetic_order": "antiferromagnetic", "kind_of_order_is_decided_in_this_method": false, "net_moment_μB_per_formula_unit": 0.0, "dimensions_of_bonding": 3, "is_polar": false, "nearest_neighbours_Å": {"Co–Co": 2.24, "Co–Al": 2.52, "Y–Co": 2.86}, "neighbours": {"Y1": "7 Co at 2.86 to 3.20 Å, 1 Al at 3.17 Å and 6 Y at 3.49 to 3.59 Å", "Y2": "6 Co at 2.91 to 3.02 Å, 3 Al (1 at 3.23 and 2 at 3.31 Å) and 5 Y (2 at 3.47, 1 at 3.49 and 2 at 3.53 Å)", "Co1": "2 Co at 2.24 and 2.25 Å (124° apart) and 7 Y at 2.86 to 3.20 Å", "Co2": "2 Co at 2.25 and 2.84 Å, 2 Al at 2.52 Å and 6 Y at 2.91 to 3.02 Å", "Al": "4 Co at 2.52 Å and 8 Y (2 at 3.17, 2 at 3.23 and 4 at 3.31 Å) [icosahedron]"}, "lowest_mixture_of_other_formulas": [{"formula": "Y3Co8", "space_group": "Im-3m", "share_of_atoms": 0.558, "formation_energy_eV_per_atom": -0.14, "structure_is_by_analogy": true}, {"formula": "Y8CoAl3", "space_group": "P6_3mc", "share_of_atoms": 0.434, "formation_energy_eV_per_atom": -0.295, "structure_is_by_analogy": true}, {"formula": "Y7Co6Al7", "space_group": "P4/mbm", "share_of_atoms": 0.007, "formation_energy_eV_per_atom": -0.397, "structure_is_by_analogy": true}], "energy_above_that_mixture_meV_per_atom": 14}, "notes_on_the_results": {"notes": ["The relaxed crystal is itself among the listed phases, one built by analogy with a form of Y₄Co₄Ga.", "The magnetic order is undecided, since the lowest states are too close to rank with confidence.", "In its magnetic order, a distortion strains the crystal by up to 0.6% and shifts atoms by up to 0.02 Å, which is averaged out in the structure that is given."]}, "run_times": {"relaxation_and_ground_state": ["The learned potential PET-OMat, first guess at the structure, which DFT may not use (9 atoms): 12 s on 4 vCPUs (AMD EPYC).", "r²SCAN single point, 2 runs (9 atoms): 16 s (64 k-points, spin-polarised) and 17 s (288 k-points, light settings) on 4 vCPUs (AMD EPYC).", "r²SCAN single point, 19 runs (spin-polarised): from 13 s (9 atoms, 288 k-points, light settings) to 76 s (18 atoms, 288 k-points) on 16 vCPUs (AMD EPYC), summing to 7.5 min.", "r²SCAN relaxation, 2 runs (spin-polarised): 44 s (9 atoms, 240 k-points, 9 steps) and 68 s (18 atoms, 120 k-points, 6 steps) on 16 vCPUs (AMD EPYC).", "r²SCAN single point, 9 runs (spin-polarised, light settings): from 39 s to 6.2 min (both of those: 18 atoms, 144 k-points) on 16 vCPUs (AMD EPYC), summing to 34 min.", "r²SCAN relaxation, with its SCF unconverged (9 atoms, 240 k-points, spin-polarised): 2.6 min on 16 vCPUs (AMD EPYC).", "r²SCAN relaxation (9 atoms, 240 k-points, spin-polarised, 9 steps): 16 min on 16 vCPUs (AMD EPYC).", "r²SCAN single point with band energies (18 atoms, 288 k-points, bands at 324 k-points, spin-polarised): 2.1 min on 16 vCPUs (AMD EPYC).", "Together these used 17 vCPU-hours."]}}